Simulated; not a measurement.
{"formula": "MgSc2HfS6", "space_group": "R3", "property": "band gap under pressure", "method": {"name": "r²SCAN, from cells of slightly less and more volume with the shape and atoms relaxed, at 0 K", "program": "dft", "known_error": "In our tests of r²SCAN on nine mostly stiff crystals without moments, the gap's dE/d ln V was on average 1.0 eV from the measured one and its dE/dP 7 meV per GPa, though a soft crystal's error per GPa can be many times that."}, "notes": ["The slopes leave out spin–orbit coupling, which can change them.", "The remaining notes are on the crystal's structure and ground state.", "The gap in r²SCAN is typically 20 to 30% too narrow, by our tests."], "values": {"gap_slope_with_pressure_meV_per_GPa": -18.3, "gap_slope_with_log_volume_eV": 1.54, "least_direct_gap_slope_with_log_volume_eV": 1.15, "hydrostatic_bulk_modulus_GPa": 84.1}, "structure": {"cell": {"a": 6.434, "c": 17.585}, "sites": [["Mg", "3a", 0, 0, 0], ["Sc", "3a", 0, 0, 0.195], ["Sc", "3a", 0, 0, 0.6977], ["Hf", "3a", 0, 0, 0.5061], ["S", "9b", 0.009, 0.3179, 0.1008], ["S", "9b", 0.0296, 0.6725, 0.2673]], "relaxed_in": "r²SCAN", "starting_structure": "a calculated one from the Alexandria database"}, "ground_state": {"method": "r²SCAN", "program": "dft", "energy_above_hull_meV_per_atom": 51, "band_gap_eV": 2.04, "band_gap_with_spin_orbit_eV": 2.01, "magnetic_order": "none"}, "notes_on_the_results": {"notes": ["With 2% less and more volume (steps of 0.02 in ln V), and the shape and atoms relaxed, the pressure changes by +1.75 and −1.61 GPa, which is a bulk modulus of 84.1 GPa. Each 1% of volume changes a by 0.33% and c by 0.34%.", "The r²SCAN gap changes by −32 meV when squeezed and by +29 meV when stretched, so dE/d ln V is 1.54 eV and dE/dP is −18.3 meV per GPa.", "The least direct gap changes by −25 meV when squeezed and by +21 meV when stretched, so its dE/d ln V is 1.15 eV and its dE/dP is −13.6 meV per GPa."]}, "run_times": {"this_property": ["r²SCAN relaxation in a fixed cell, 5 runs (10 atoms, 6×6×6 k-mesh): from 6 s (3 steps) to 12 s (2 steps) on 16 vCPUs, summing to 46 s.", "r²SCAN single point with band energies, 3 runs (10 atoms, bands at 38 k-points): from 19 s (50 k-points) to 21 s (4×4×4 k-mesh) on 4 vCPUs (Intel Xeon), summing to 61 s.", "Together these used 16 vCPU-minutes."]}}